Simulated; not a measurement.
{"formula": "C14H9ClN4O5S", "space_group": "P-1", "property": "orbital make-up of the electronic states", "method": {"name": "r²SCAN+rVV10, with Löwdin's projections of the states", "program": "our DFT code", "known_error": "In our tests on 61 crystals, our DFT code and VASP agreed within 0.05 eV on a centre and 1 point on a share nine times in ten, but another choice of orbitals often changes a share by 10 to 60% of itself, and typically moves a centre by 0.1 eV, or by 0.3 for an early metal's d and 0.7 for a metal's p."}, "notes": ["Our DFT code projects the states on free atoms' orbitals, made orthogonal by Löwdin's method, and our own script averages over energy, so counts and shares are approximate.", "A shell's centre is the mean energy of the middle 80% of its filled states, over all its element's atoms, and its marks are the means around their 10% and 90% points. Its count includes its share of the bonds, so a formally empty shell has one too.", "Energies are from the valence-band top, and states are counted down to −12 eV. A shell may have gaps between its marks, so its centre is a mean and needn't be a level. Weight in a distant band can pull a mark far out, and the centre too.", "The shares of the highest filled and the lowest empty state are means over any states that are degenerate with them. Those within 0.3 eV can differ, since a flatter band nearby can outweigh that state.", "The rest of the states lies in shells that aren't named, such as most elements' outer s, or in no orbital, as between the atoms."], "caution": "Some of these results are doubtful; see the notes after them.", "values": {"filled_shells": {"C 2p": {"electrons_per_atom": 2.5, "centre_eV": -5.38, "lower_mark_eV": -9.7, "upper_mark_eV": -1.7}, "H 1s": {"electrons_per_atom": 0.6, "centre_eV": -6.61, "lower_mark_eV": -10.2, "upper_mark_eV": -4.0}, "O 2p": {"electrons_per_atom": 4.4, "centre_eV": -4.14, "lower_mark_eV": -8.9, "upper_mark_eV": -1.8}, "N 2p": {"electrons_per_atom": 2.7, "centre_eV": -7.19, "lower_mark_eV": -10.2, "upper_mark_eV": -1.8}, "S 3p": {"electrons_per_atom": 4.3, "centre_eV": -1.23, "lower_mark_eV": -4.8, "upper_mark_eV": -0.1}, "Cl 3p": {"electrons_per_atom": 5.0, "centre_eV": -3.57, "lower_mark_eV": -7.1, "upper_mark_eV": -1.6}}, "shares_within_0.3_eV_of_the_valence_band_top_percent": {"S 3p": 78, "C 2p": 11, "N 2p": 4, "O 2p": 2, "Cl 3p": 2, "the rest": 3}, "shares_within_0.3_eV_of_the_conduction_band_bottom_percent": {"O 2p": 42, "C 2p": 27, "N 2p": 27, "S 3p": 1, "H 1s": 1, "the rest": 3}, "shares_of_the_highest_filled_state_percent": {"S 3p": 81, "C 2p": 9, "Cl 3p": 3, "N 2p": 3, "O 2p": 2, "the rest": 3}, "shares_of_the_lowest_empty_state_percent": {"O 2p": 37, "C 2p": 35, "N 2p": 24, "S 3p": 1, "H 1s": 1, "the rest": 3}}, "structure": {"cell": {"a": 7.679, "b": 7.768, "c": 14.23, "alpha": 100.7, "beta": 93.02, "gamma": 118.01}, "sites": [["C", "2i", 0.0086, 0.2594, 0.025], ["C", "2i", 0.078, 0.7505, 0.1705], ["C", "2i", 0.0928, 0.2446, 0.8618], ["C", "2i", 0.1219, 0.8614, 0.3473], ["C", "2i", 0.1355, 0.2529, 0.959], ["C", "2i", 0.1658, 0.7436, 0.0098], ["C", "2i", 0.2065, 0.7444, 0.106], ["C", "2i", 0.2024, 0.6657, 0.4444], ["C", "2i", 0.2687, 0.6657, 0.5448], ["C", "2i", 0.2993, 0.8106, 0.628], ["C", "2i", 0.3056, 0.5093, 0.5527], ["C", "2i", 0.3662, 0.8, 0.7184], ["C", "2i", 0.3727, 0.503, 0.6435], ["C", "2i", 0.4048, 0.6459, 0.7272], ["H", "2i", 0.1602, 0.6358, 0.2767], ["H", "2i", 0.1848, 0.9249, 0.4929], ["H", "2i", 0.1969, 0.241, 0.8143], ["H", "2i", 0.2692, 0.743, 0.961], ["H", "2i", 0.2729, 0.9344, 0.6247], ["H", "2i", 0.2809, 0.3943, 0.4893], ["H", "2i", 0.3392, 0.7395, 0.1311], ["H", "2i", 0.3874, 0.9132, 0.782], ["H", "2i", 0.4598, 0.6361, 0.7964], ["O", "2i", 0.1786, 0.5315, 0.3753], ["O", "2i", 0.371, 0.1547, 0.9321], ["O", "2i", 0.3922, 0.2219, 0.5744], ["O", "2i", 0.4243, 0.3699, 0.0662], ["O", "2i", 0.4616, 0.325, 0.7306], ["N", "2i", 0.1216, 0.7414, 0.2662], ["N", "2i", 0.1716, 0.8221, 0.4334], ["N", "2i", 0.3229, 0.2586, 0.9883], ["N", "2i", 0.4117, 0.3391, 0.6503], ["S", "2i", 0.0768, 0.0526, 0.3521], ["Cl", "2i", 0.0548, 0.2619, 0.145]], "relaxed_in": "r²SCAN+rVV10", "starting_structure": "a measured one from the Crystallography Open Database"}, "ground_state": {"method": "r²SCAN+rVV10", "program": "our DFT code", "energy_above_hull_meV_per_atom": 424, "magnetic_order": "none"}, "notes_on_the_results": {"notes": ["What a shell has below the lowest energy that is counted, as in the 2s bands of N, O and F, is left out, so its count can be short. That limit may run through a band here, so the marks and centres of H 1s and N 2p may depend on it.", "The remaining notes are on the crystal's structure and ground state.", "Its volume ends 7% smaller than in the measured structure from which it began. The calculation leaves out thermal and zero-point expansion.", "In our tests on crystals of molecules, so narrow a gap in r²SCAN+rVV10 was typically 25 to 40% narrower than HSE06's, which may itself be too narrow."]}, "run_times": {"this_property": ["Our DFT code, r²SCAN+rVV10 single point with density of states (68 atoms, 48 k-points, 324-point k-mesh for the density of states): 4.7 min on 16 vCPUs (Intel Xeon)."]}}